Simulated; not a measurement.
{"formula": "Ta3C", "space_group": "R-3m", "property": "relaxed structure and formation energy", "method": {"name": "r²SCAN", "program": "our DFT code", "known_error": "On alloys and other crystals with few anions or none in our tests, it missed measured formation enthalpies by 0.05 eV per atom and volumes by 1.5% on average. Its competing phases and elements may have used any of our builds. Put on one zero, their energies agreed within 0.13 meV per atom in nine of ten, but about one magnetic run in fifty ended in another state."}, "notes": ["A learned potential took the relaxation's first steps, and DFT finished it. No distortion of lower symmetry was looked for, except any that an order of spins or orbitals brings, so the crystal may be unstable against one.", "The values with spin–orbit coupling rest on a further run, with no atom moved. All the others leave it out. In our tests on six compounds, our DFT code and VASP differed by 0.01 eV per atom on average in the coupling's effect on the formation energy.", "The hull is built from a list of measured and predicted phases of these elements, in the same method. Most of those were relaxed by a learned potential and then loosely by DFT, which in a few left the potential's cell as it was.", "In our tests the cohesive energies of 22 transition metals missed by 0.4 eV per atom on average, and a compound carries its elements' errors in proportion.", "The states at the Fermi level are averaged over about 0.1 eV.", "A label such as Ta1 counts that element's sites, in the structure's order.", "The formation energy is relative to bcc Ta and graphite.", "Our list of phases has no other structure of this formula, so none was compared."], "structure": {"cell": {"a": 3.071, "c": 22.128}, "sites": [["Ta", "3a", 0, 0, 0], ["Ta", "6c", 0, 0, 0.2241], ["C", "3b", 0, 0, 0.5]], "relaxed_in": "r²SCAN", "before_relaxation": {"source": "a calculated one from the Alexandria database", "space_group": "R-3m", "cell": {"a": 3.089, "c": 22.177}, "sites": [["Ta", "3a", 0, 0, 0], ["Ta", "6c", 0, 0, 0.2243], ["C", "3b", 0, 0, 0.5]]}}, "values": {"formation_energy_eV_per_atom": -0.428, "energy_above_hull_meV_per_atom": 98, "cohesive_energy_eV_per_atom": 8.3, "band_gap_eV": 0.0, "states_at_fermi_level_per_eV_per_atom": 0.44, "unenhanced_sommerfeld_coefficient_mJ_per_K2_per_mol_of_atoms": 1.05, "density_g_per_cm3": 15.3, "volume_Å3_per_atom": 15.06, "magnetic_order": "none", "formation_energy_with_spin_orbit_eV_per_atom": -0.443, "band_gap_with_spin_orbit_eV": 0.0, "states_at_fermi_level_with_spin_orbit_per_eV_per_atom": 0.46, "dimensions_of_bonding": 3, "is_polar": false, "nearest_neighbours_Å": {"Ta–C": 2.18, "Ta–Ta": 3.0}, "neighbours": {"Ta1": "12 Ta (6 at 3.00 and 6 at 3.07 Å) [cuboctahedron]", "Ta2": "3 C at 2.18 Å and 12 Ta (3 at 3.00, 6 at 3.07 and 3 at 3.10 Å)", "C": "6 Ta at 2.18 Å [CTa₆ octahedron]"}, "lowest_mixture_of_other_formulas": [{"formula": "Ta2C", "space_group": "P-3m1", "share_of_atoms": 0.75, "formation_energy_eV_per_atom": -0.698, "structure_is_from": "the Materials Project"}, {"formula": "Ta", "space_group": "P-42_1m", "share_of_atoms": 0.25, "formation_energy_eV_per_atom": -0.01, "lies_below_the_elements_reference": true, "structure_is_from": "the Materials Project"}], "energy_above_that_mixture_meV_per_atom": 98}, "notes_on_the_results": {"notes": ["Through its 3 C, Ta2 shares edges with 3 Ta, and corners with 9 Ta (Ta–C–Ta 89 to 180°).", "No lower state came from starting with parallel or opposed spins."]}, "run_times": {"relaxation_and_ground_state": ["The learned potential PET-MAD, first guess at the structure, which DFT may not use (4 atoms): 8 s on 4 vCPUs (Intel Xeon).", "Our DFT code, r²SCAN single point, 10 runs: from 3 s (4 atoms, 675 k-points, light settings) to 31 s (8 atoms, 392 k-points, spin-polarised, light settings) on 4 vCPUs, summing to 82 s.", "Our DFT code, r²SCAN relaxation, 2 runs (4 atoms): 8 s (722 k-points, 6 steps) and 44 s (4,624 k-points, 5 steps) on 4 vCPUs.", "Our DFT code, r²SCAN single point with band energies (4 atoms, 784 k-points, bands at 406 k-points): 6 s on 4 vCPUs (AMD EPYC 9R45).", "Our DFT code, r²SCAN single point with density of states (4 atoms, 2,700 k-points): 10 s on 4 vCPUs (Intel Xeon 6975P-C).", "Our DFT code, r²SCAN+SOC single point with density of states (4 atoms, 2,700 k-points): 3 s on one H100 GPU.", "Together these used 11 vCPU-minutes and 3 s of an H100."]}}